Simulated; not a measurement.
{"formula": "LiBaCeTe3", "space_group": "Cmcm", "property": "electric field gradients and quadrupole couplings", "method": {"name": "r²SCAN+rVV10", "program": "dft", "known_error": "In our tests on 74 crystals, none a known magnet or with a U, 83 quadrupole couplings lay typically 10% from the measured ones, but small ones can be far off, and in four salts with nearly degenerate d orbitals Fe's Mössbauer splittings were mostly 1.6 to 3 times too large."}, "notes": ["The gradients are for atoms at rest. Vzz is the tensor's principal value of largest size. A coupling is the size of eQVzz/h, for the isotope's tabulated quadrupole moment Q (Stone, IAEA, INDC(NDS)-0833, 2021). A site's number counts its element's sites in the structure's order.", "Spin–orbit coupling is left out, which can move the gradients at and beside Ce and Te. In our tests it moved some heavy elements' by next to nothing, and Bi's in Bi₂Se₃ by over half.", "The gradients are those of the magnetic state, whose order, uneven filling of the orbitals or slight distortion can give a site a gradient or an asymmetry that the structure's symmetry forbids. Where it makes a site's atoms differ, the largest is given. An NQR line leaves out the hyperfine field of that order, which would split it.", "The remaining notes are on the crystal's structure and ground state.", "r²SCAN leaves the 4f electron of trivalent Ce at the Fermi level, which can make an insulator a metal. A partly filled 4f shell has several states in r²SCAN, and a calculation can end in one that is up to 0.1 eV per atom above the lowest.", "Beside the open 4f shell of trivalent Ce, Eu or Yb, the gap in r²SCAN+rVV10 usually opens at the 4f levels, and was 4 to 8 times too narrow in our tests on five oxides.", "r²SCAN+rVV10 can choose the wrong magnetic order, or give one to a crystal that really has none."], "structure": {"cell": {"a": 4.629, "b": 14.901, "c": 11.8}, "sites": [["Li", "4c", 0, 0.4724, 0.25], ["Ba", "4c", 0, 0.75, 0.25], ["Ce", "4a", 0, 0, 0], ["Te", "4c", 0, 0.0757, 0.25], ["Te", "8f", 0, 0.3604, 0.0641]], "relaxed_in": "r²SCAN+rVV10", "starting_structure": "a calculated one from the Open Quantum Materials Database"}, "values": {"sites": {"Li": {"Vzz_1e21_V_per_m2": -0.034, "asymmetry": 0.3, "Vzz_axis": "along c", "isotope": "7Li", "quadrupole_coupling_size_MHz": 0.033, "highest_NQR_line_MHz": 0.017}, "Ba": {"Vzz_1e21_V_per_m2": -3.5, "asymmetry": 0.39, "isotope": "137Ba", "quadrupole_coupling_size_MHz": 20.0, "highest_NQR_line_MHz": 10.2}, "Ce": {"Vzz_1e21_V_per_m2": null}, "Te1": {"Vzz_1e21_V_per_m2": -4.77, "asymmetry": 0.02}, "Te2": {"Vzz_1e21_V_per_m2": 2.95, "asymmetry": 0.35}}}, "ground_state": {"method": "r²SCAN+rVV10", "program": "dft", "energy_above_hull_meV_per_atom": 0, "magnetic_order": "antiferromagnetic"}, "notes_on_the_results": {"notes": ["In 10²¹ V/m², Vzz comes out as +1.33 (asymmetry 0.14) at Ce. That isn't given as a value, since the f shell may be partly filled, and this calculation can't be relied on for which of its orbitals are filled."]}, "run_times": {"this_property": ["r²SCAN+rVV10 single point with electric field gradients (24 atoms, 48 k-points, spin-polarised): 77 s on 16 vCPUs (AMD EPYC)."]}}